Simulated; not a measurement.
{"material": "amorphous Al₈₀Ca₂₀ oxynitride with 41% N", "family": "silicate glasses and oxynitrides", "design": {"base": "Al", "second": "Ca", "second_percent": 20, "third": null, "third_percent": 0, "fourth": null, "fourth_percent": 0, "nitrogen": 41}, "nominal_atomic_percent": {"Al": 37.01, "Ca": 9.25, "N": 22.03, "O": 31.71}, "method": "One cell of this glass, which learned potentials quenched from the melt and DFT then relaxed. One cell's values scatter about the glass's. Springs kept the hot anions from pairing. So fast a quench leaves more disorder than a real glass has, and the composition may really crystallise or unmix. VASP then calculated the cells in r²SCAN+rVV10 at one k-point, without spin. A learned potential proposes how the ions follow a strain or a field, and directions in which it slides are pinned. That can leave one cell's modulus a fifth too high. The moduli are Voigt's averages, an upper bound. Neighbours are counted within 1.32 times the cation's usual distance to its three nearest anions, and their means are over the cations. The mean bond length averages each kind of bond's median. The formation energy is from the elements' crystals and molecules, with no correction. The electrons' responses are plain r²SCAN's. The spectrum is of independent electrons on a finer mesh, with the empty bands raised by HSE06's shift. Tauc's line is fitted where α is 30,000 to 200,000 per cm, and no gap is given where it ends well below the cells' lowest transitions. The index is at 633 nm, from ε∞ in a finite field, with that spectrum's dispersion.", "check_against_measurements": {"summary": "Against measurements on dense films and bulk glasses of oxides and oxynitrides, this method's mean error, and its root-mean-square error in a change, were: density 1% low and 5% (45 cases); Young's modulus 18% low and 21% (29 cases); index 1% high and 3% (34 cases); dielectric constant κ 3% low and 37% (76 cases); Tauc gap 13% low and 23% (31 cases, and 1 with no value). Over amorphous materials of all sorts, they were 1% high and 2% for 50 bond lengths, and 1% high and 13% for 53 coordination numbers. No formation energy or thermal conductivity was compared.", "properties": {"density": {"bar": "met", "least_change_taken_as_resolved": "12%"}, "Young's modulus": {"bar": "missed, with an error in a change of 21% (23% among films), against a bar of 11% and 64% for predicting no change", "least_change_taken_as_resolved": "26%"}, "refractive index": {"bar": "missed, with an error in a change of 4.1% among films, against a bar of 3.5% and 19% for predicting no change", "least_change_taken_as_resolved": "7%"}, "dielectric constant κ": {"bar": "missed, with an error in a change of 37% (45% among films), against a bar of 15% and 90% for predicting no change", "least_change_taken_as_resolved": "45%"}, "Tauc gap": {"bar": "missed, with an error in a change of 23%, against a bar of 9% and 39% for predicting no change", "least_change_taken_as_resolved": "26%"}, "mean bond length": {"bar": "missed, with an error in a change of 2.7% among films, against a bar of 2% and 22% for predicting no change", "least_change_taken_as_resolved": "4%"}, "mean coordination number": {"bar": "missed, with an error in a change of 13% (15% among films), against a bar of 10% and 69% for predicting no change", "least_change_taken_as_resolved": "17%"}}}, "atoms_in_the_cell": {"Al": 38, "Ca": 9, "N": 22, "O": 33}, "density_g_per_cm3": 3.096, "youngs_modulus_gpa": 170.421, "mean_coordination": 4.574, "mean_bond_length_angstrom": 1.992, "formation_energy_ev_per_atom": -2.453, "static_dielectric_constant": 10.569, "refractive_index": 1.878, "tauc_gap_ev": 4.384, "bulk_modulus_gpa": 126.7, "shear_modulus_gpa": 66.789, "electronic_dielectric_constant": 3.432, "hse06_gap_between_levels_at_gamma_ev": 3.888, "failures": [], "structure_from_the_learned_potential": {"cubic_cell_side_angstrom": 10.628, "positions_angstrom": {"Al": [[1.04, 9.067, 6.225], [6.083, 6.328, 4.4], [0.598, 6.642, 2.047], [6.895, 8.842, 5.914], [0.535, 10.294, 9.13], [5.856, 3.064, 3.662], [0.297, 4.001, 10.46], [8.154, 9.043, 8.823], [6.238, 9.72, 0.495], [3.446, 4.177, 4.724], [7.251, 8.386, 2.919], [3.536, 10.109, 10.184], [7.389, 6.944, 10.576], [3.467, 9.572, 5.351], [4.825, 2.502, 6.477], [1.08, 1.186, 4.6], [5.287, 10.173, 7.808], [8.784, 1.095, 10.242], [3.3, 6.454, 5.858], [5.672, 2.164, 0.542], [8.745, 2.302, 4.499], [4.053, 7.177, 0.094], [4.677, 8.965, 2.547], [3.34, 5.904, 2.789], [9.288, 9.252, 0.952], [2.058, 1.503, 6.946], [6.238, 0.093, 4.301], [10.363, 1.639, 2.051], [7.433, 3.998, 6.022], [7.506, 1.073, 7.434], [4.768, 2.289, 8.938], [9.568, 7.181, 4.744], [7.518, 0.704, 2.245], [9.378, 10.083, 4.118], [2.244, 1.647, 9.747], [9.276, 5.927, 7.851], [5.614, 4.886, 0.554], [3.097, 7.954, 8.01]], "Ca": [[2.954, 2.584, 1.966], [6.039, 5.915, 7.881], [8.641, 4.949, 2.722], [0.335, 7.208, 9.744], [1.715, 9.627, 2.055], [0.565, 4.425, 4.63], [7.97, 3.831, 9.647], [2.461, 4.721, 8.282], [10.002, 2.932, 7.279]], "N": [[2.58, 8.077, 6.139], [4.386, 8.9, 0.719], [5.678, 3.581, 9.896], [4.146, 1.307, 10.448], [1.977, 0.052, 5.787], [3.328, 2.518, 7.794], [10.527, 4.822, 8.831], [7.719, 9.47, 4.424], [5.74, 1.321, 7.698], [5.308, 9.88, 5.801], [9.432, 10.024, 9.861], [1.331, 1.248, 2.817], [3.76, 9.549, 8.461], [4.378, 2.611, 4.681], [7.109, 1.702, 3.742], [8.435, 7.195, 9.024], [6.064, 10.159, 2.488], [4.266, 5.854, 4.408], [7.154, 1.067, 0.499], [7.618, 8.426, 1.047], [9.304, 10.627, 2.245], [1.76, 10.575, 10.455]], "O": [[10.436, 8.818, 4.845], [9.914, 2.385, 0.34], [8.048, 6.941, 3.755], [0.926, 1.298, 8.351], [9.078, 3.975, 5.196], [5.658, 6.572, 10.089], [2.636, 7.098, 9.608], [2.248, 7.151, 2.251], [2.455, 4.384, 3.209], [5.412, 3.31, 1.922], [8.536, 1.801, 8.662], [9.834, 6.588, 6.341], [7.815, 9.846, 7.207], [5.749, 3.997, 6.659], [8.037, 4.704, 7.556], [0.124, 5.304, 1.01], [9.897, 0.934, 4.892], [10.596, 8.107, 1.241], [2.358, 4.926, 5.96], [6.528, 7.127, 5.974], [1.141, 2.542, 5.794], [6.734, 4.571, 4.237], [5.674, 7.575, 3.11], [4.176, 5.723, 1.228], [10.507, 6.254, 3.572], [0.642, 8.953, 7.97], [9.549, 2.882, 2.978], [1.889, 3.232, 10.445], [7.391, 5.322, 0.797], [3.413, 9.459, 3.592], [3.938, 6.403, 7.527], [6.465, 9.555, 9.296], [7.917, 2.186, 6.174]]}}, "structure_relaxed_by_dft": {"cubic_cell_side_angstrom": 10.603, "positions_angstrom": {"Al": [[1.026, 9.024, 6.203], [6.074, 6.311, 4.397], [0.596, 6.632, 2.065], [6.894, 8.812, 5.921], [0.541, 10.267, 9.112], [5.839, 3.058, 3.662], [0.298, 3.996, 10.438], [8.153, 9.027, 8.801], [6.224, 9.715, 0.494], [3.422, 4.142, 4.696], [7.224, 8.365, 2.916], [3.526, 10.082, 10.16], [7.369, 6.937, 10.556], [3.46, 9.54, 5.346], [4.81, 2.482, 6.459], [1.08, 1.158, 4.593], [5.276, 10.142, 7.795], [8.776, 1.105, 10.208], [3.275, 6.407, 5.834], [5.669, 2.178, 0.533], [8.72, 2.304, 4.502], [4.053, 7.175, 0.075], [4.665, 8.946, 2.54], [3.352, 5.885, 2.774], [9.266, 9.237, 0.957], [2.041, 1.486, 6.927], [6.221, 0.085, 4.302], [10.336, 1.644, 2.047], [7.419, 4.002, 6.016], [7.496, 1.074, 7.417], [4.768, 2.285, 8.915], [9.543, 7.156, 4.736], [7.497, 0.722, 2.238], [9.358, 10.06, 4.099], [2.26, 1.657, 9.686], [9.238, 5.942, 7.845], [5.602, 4.882, 0.553], [3.073, 7.924, 7.977]], "Ca": [[2.973, 2.526, 1.931], [5.98, 5.867, 7.868], [8.604, 4.944, 2.707], [0.335, 7.161, 9.754], [1.713, 9.606, 2.064], [0.568, 4.297, 4.474], [7.97, 3.832, 9.635], [2.416, 4.69, 8.246], [9.982, 2.95, 7.248]], "N": [[2.568, 8.038, 6.107], [4.386, 8.891, 0.717], [5.665, 3.589, 9.86], [4.15, 1.309, 10.426], [1.971, 0.033, 5.781], [3.308, 2.489, 7.794], [10.492, 4.82, 8.81], [7.704, 9.435, 4.418], [5.725, 1.315, 7.673], [5.304, 9.851, 5.799], [9.417, 10.006, 9.848], [1.329, 1.259, 2.811], [3.758, 9.506, 8.443], [4.355, 2.576, 4.664], [7.091, 1.701, 3.742], [8.425, 7.187, 9.03], [6.057, 10.138, 2.487], [4.261, 5.809, 4.399], [7.143, 1.077, 0.491], [7.602, 8.413, 1.054], [9.277, 0.016, 2.241], [1.767, 10.57, 10.435]], "O": [[10.433, 8.789, 4.778], [9.896, 2.396, 0.341], [8.006, 6.911, 3.763], [0.91, 1.295, 8.329], [9.078, 3.982, 5.199], [5.651, 6.569, 10.05], [2.621, 7.09, 9.588], [2.243, 7.134, 2.275], [2.482, 4.349, 3.148], [5.415, 3.322, 1.92], [8.525, 1.815, 8.638], [9.759, 6.679, 6.368], [7.824, 9.834, 7.19], [5.732, 3.971, 6.641], [8.008, 4.713, 7.551], [0.113, 5.306, 1.009], [9.869, 0.935, 4.879], [10.569, 8.097, 1.269], [2.307, 4.897, 5.903], [6.491, 7.103, 5.983], [1.143, 2.523, 5.77], [6.725, 4.555, 4.244], [5.645, 7.558, 3.11], [4.182, 5.734, 1.217], [10.468, 6.208, 3.576], [0.64, 8.924, 7.954], [9.524, 2.888, 2.977], [1.891, 3.236, 10.405], [7.37, 5.321, 0.802], [3.412, 9.459, 3.587], [3.885, 6.348, 7.512], [6.465, 9.54, 9.272], [7.895, 2.195, 6.163]]}}, "run_times": ["melt and quench on the learned potential PET-MAD-S 1.6, 5 runs (95 to 102 atoms): 3,062 to 7,076 s each on 4 vCPUs (AMD EPYC, Intel Xeon).", "r²SCAN+rVV10 relaxation in VASP, 6 runs (95 to 102 atoms): 179 to 1,057 s each on 16 vCPUs (AMD EPYC, Intel Xeon).", "r²SCAN response to a field in VASP, 4 runs (95 to 102 atoms): 567 to 929 s each on 16 vCPUs (AMD EPYC, Intel Xeon).", "r²SCAN+rVV10 force constants in VASP, 4 runs (95 to 102 atoms): 423 to 552 s each on 16 vCPUs (AMD EPYC, Intel Xeon).", "r²SCAN+rVV10 elastic constants in VASP, 6 runs (95 to 102 atoms): 570 to 1,006 s each on 16 vCPUs (AMD EPYC, Intel Xeon).", "HSE06 levels in VASP, 4 runs (95 to 102 atoms): 80 to 241 s each on 16 vCPUs (AMD EPYC, Intel Xeon).", "r²SCAN optical spectrum in VASP, 4 runs (95 to 102 atoms): 346 to 671 s each on 16 vCPUs (AMD EPYC, Intel Xeon).", "melt and quench on the learned potential PET-MAD-S 1.6 (with VASP's single points, to correct its pressure) (102 atoms): 5,071 s on 4 vCPUs (AMD EPYC)."]}